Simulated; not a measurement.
{"formula": "Mg8PdGa2", "space_group": "C2/m", "property": "Bader charges", "method": {"name": "r²SCAN, with Bader's analysis of the density", "program": "our DFT code", "known_error": "In our tests on over 100 crystals, our DFT code's and VASP's mean charges of an element differed by 0.01 e in the median, and by about 0.3 e at most, in perchlorates, where our DFT code's match a calculation with all the electrons."}, "notes": ["Sites are numbered by element in the order of the structure's list, and are given only where an element's atoms differ by 0.05 e or more.", "A Bader charge is not an oxidation state: in a salt it's usually smaller, and in an alloy it also counts how the atoms share the space.", "Our own script averages the atoms' charges, and gives any maximum of the density on a bond between two like atoms of a non-metal or metalloid to those atoms.", "Electrons between the atoms, as in an electride, count as an atom's unless the density has a maximum there."], "values": {"mean_charges_e": {"Mg": 1.41, "Pd": -4.51, "Ga": -3.37}, "charges_of_unlike_sites_e": {"Mg1": 1.37, "Mg2": 1.44, "Mg3": 1.41, "Mg4": 1.4}, "mean_basin_volumes_Å3": {"Mg": 8.1, "Pd": 55.2, "Ga": 48.3}}, "structure": {"cell": {"a": 15.504, "b": 4.577, "c": 6.692, "beta": 113.96}, "sites": [["Mg", "4i", 0.0997, 0, 0.4345], ["Mg", "4i", 0.1614, 0, 0.9297], ["Mg", "4i", 0.3133, 0, 0.7362], ["Mg", "4i", 0.4789, 0, 0.2126], ["Pd", "2a", 0, 0, 0], ["Ga", "4i", 0.3204, 0, 0.3239]], "relaxed_in": "r²SCAN", "starting_structure": "a calculated one from the Alexandria database"}, "ground_state": {"method": "r²SCAN", "program": "our DFT code", "energy_above_hull_meV_per_atom": 23, "magnetic_order": "none"}, "run_times": {"this_property": ["Our DFT code, r²SCAN single point with Bader charges (11 atoms, 432 k-points): 13 s on 16 vCPUs (AMD EPYC)."]}}